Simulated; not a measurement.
{"material": "amorphous Si₀.₉Ge₀.₁O₂ on Si", "family": "amorphous insulators on silicon, germanium and other cubic channels", "design": {"channel": "Si", "host": "Si", "guest": "Ge", "share": 0.1, "nitrogen": 0}, "what": "one periodic stack of amorphous Si₀.₉Ge₀.₁O₂ and Si(001), with two interfaces", "formula": "Ge4O100Si126", "method": "A stack is periodic, with two abrupt interfaces on Si(001), and has no native oxide, interlayer, hydrogen or fixed charge. The insulator has just enough extra anions to take the electrons of the faces' cut bonds. The insulator was melted and quenched between the faces by the learned potential PET-MAD, with every mass set to 25 u, under restraints that keep the channel whole, its back bonds free of anions, the anions apart and the film unpolarised. Then r²SCAN relaxed it for up to about eight steps at one k-point, with the channel's inner planes held, and lined up the two sides by the potentials at their atoms. The insulator's edges are medians over 6 cells of the glass alone, which PET-MAD quenched and r²SCAN relaxed. They are from PBE0 with 1/ε∞ of exact exchange, in one snapshot of PET-MAD's zero-point and 300 K vibrations. The channel's edges are HSE06's at r²SCAN's lattice, with the valence edge raised as spin–orbit coupling raises r²SCAN's. The code is our DFT code, but for the channel's lattice and spin–orbit shift and the glass's ε∞, which are VASP's.", "check_against_measurements": {"summary": "This method failed its check, against internal photoemission from one group on 12 channels and photoemission from seven groups on silicon. Between channels, a change in the insulator's conduction edge over the channel's valence edge was 0.68 eV off (root mean square), where 0.5 was allowed and predicting no change gives 0.70. A change of insulator was 0.69 eV off for electrons, against 0.64, and 0.87 for holes, against 0.92. Without silica, both were about twice as far off as predicting no change. Against internal photoemission, the conduction edges of insulators other than silica lay 0.5 eV too low on silicon, on average, and 0.5 eV too high on germanium. Barriers for holes were 0.7 eV too high on average, and Al₂O₃'s and HfO₂'s on silicon 0.9 to 2.3 eV too high. Nine of the alloy channels weren't compared, SiGe among them. The channel's gap, which the barrier for electrons subtracts, is unchecked, as are the density, the permittivity and the bonds.", "properties": {}}, "caveats": ["The potential feels no long-range field, and it sets where the ions near the interface end up, and so the interface's dipole. Melting eight pairs again in r²SCAN moved their mean barriers by up to 0.7 eV, and the standard errors leave that out.", "A stack has a gap if r²SCAN gives it over 0.3 eV at its one k-point. The others are averaged in, and the mean is unsound if they are the majority.", "By our own rule, a cell is partly crystallised if its cations' strongest Bragg peak is over half a perfect crystal's. Glassy ones have 0.15 to 0.4 of it, and some lie between.", "The hybrid's gaps of these glasses can miss those of real films by about 2 eV either way. Silica's is 9.9 eV against a measured 8.9 (Afanas'ev and Stesmans, 2000)."], "against_photoemission": "This very pair wasn't compared. In the check's SiO₂ on Si, the insulator's conduction edge over the channel's valence edge is 0.11 eV below the median of 3 series of measurements (whose values span 0.2 eV), and the barrier for holes is 1.13 eV above the median of 5 series of measurements (whose values span 0.5 eV). This design may miss by another amount.", "this_stack": {"electron_barrier_ev": null, "hole_barrier_ev": null, "r2scan_gap_at_one_k_point_ev": 0.133}, "mean_of_all_stacks": {"electron_barrier_ev": null, "hole_barrier_ev": null, "percent_with_a_gap": 40.0}, "partly_crystallised": false, "strongest_bragg_peak_of_the_cations": 0.224, "mean_atom_of_the_channel_faces": {"bonds_to_insulator_anions": 2.25, "bonds_to_insulator_cations": 0.0, "bonds_along_the_face": 0.0, "share_with_under_four_bonds": 0.0}, "largest_force_left_ev_angstrom": 0.106, "quench_ps": 13.8, "structure_from_learned_potential": {"lattice_angstrom": [[10.88, 0.0, 0.0], [0.0, 10.88, 0.0], [0.0, 0.0, 32.204]], "sites_fractional": [["Si", 0.045, 0.9995, 0.4201], ["Si", 0.2248, 0.2354, 0.4225], ["Si", 0.0234, 0.5425, 0.4189], ["Si", 0.2678, 0.7289, 0.4208], ["Si", 0.4683, 0.9622, 0.4243], ["Si", 0.7536, 0.2642, 0.4214], ["Si", 0.5164, 0.5082, 0.4158], ["Si", 0.7128, 0.7318, 0.4186], ["Si", 0.1194, 0.3791, 0.3808], ["Si", 0.3779, 0.1271, 0.3842], ["Si", 0.1441, 0.8642, 0.3757], ["Si", 0.3808, 0.6179, 0.3729], ["Si", 0.6312, 0.3727, 0.3743], ["Si", 0.8869, 0.1243, 0.3841], ["Si", 0.6184, 0.8816, 0.3784], ["Si", 0.8709, 0.6353, 0.3788], ["Si", 0.0001, 0.2499, 0.3383], ["Si", 0.2569, 0.0055, 0.3376], ["Si", 0.001, 0.7542, 0.3369], ["Si", 0.2467, 0.4952, 0.3366], ["Si", 0.4983, 0.2467, 0.3381], ["Si", 0.7542, 0.0054, 0.3399], ["Si", 0.502, 0.7527, 0.3355], ["Si", 0.7549, 0.5037, 0.3363], ["Si", 0.125, 0.125, 0.2956], ["Si", 0.375, 0.375, 0.2956], ["Si", 0.125, 0.625, 0.2956], ["Si", 0.375, 0.875, 0.2956], ["Si", 0.625, 0.125, 0.2956], ["Si", 0.875, 0.375, 0.2956], ["Si", 0.625, 0.625, 0.2956], ["Si", 0.875, 0.875, 0.2956], ["Si", 0.0, 0.0, 0.2534], ["Si", 0.25, 0.25, 0.2534], ["Si", 0.0, 0.5, 0.2534], ["Si", 0.25, 0.75, 0.2534], ["Si", 0.5, 0.0, 0.2534], ["Si", 0.75, 0.25, 0.2534], ["Si", 0.5, 0.5, 0.2534], ["Si", 0.75, 0.75, 0.2534], ["Si", 0.125, 0.375, 0.2111], ["Si", 0.375, 0.125, 0.2111], ["Si", 0.125, 0.875, 0.2111], ["Si", 0.375, 0.625, 0.2111], ["Si", 0.625, 0.375, 0.2111], ["Si", 0.875, 0.125, 0.2111], ["Si", 0.625, 0.875, 0.2111], ["Si", 0.875, 0.625, 0.2111], ["Si", 0.0, 0.25, 0.1689], ["Si", 0.25, 0.0, 0.1689], ["Si", 0.0, 0.75, 0.1689], ["Si", 0.25, 0.5, 0.1689], ["Si", 0.5, 0.25, 0.1689], ["Si", 0.75, 0.0, 0.1689], ["Si", 0.5, 0.75, 0.1689], ["Si", 0.75, 0.5, 0.1689], ["Si", 0.125, 0.125, 0.1267], ["Si", 0.375, 0.375, 0.1267], ["Si", 0.125, 0.625, 0.1267], ["Si", 0.375, 0.875, 0.1267], ["Si", 0.625, 0.125, 0.1267], ["Si", 0.875, 0.375, 0.1267], ["Si", 0.625, 0.625, 0.1267], ["Si", 0.875, 0.875, 0.1267], ["Si", 0.0001, 0.9967, 0.0814], ["Si", 0.2487, 0.248, 0.0805], ["Si", 0.0056, 0.4981, 0.0851], ["Si", 0.2491, 0.7476, 0.0843], ["Si", 0.4962, 0.0033, 0.0828], ["Si", 0.7456, 0.2626, 0.0852], ["Si", 0.5051, 0.5061, 0.0818], ["Si", 0.745, 0.7556, 0.0827], ["Si", 0.1292, 0.3821, 0.0373], ["Si", 0.3689, 0.115, 0.035], ["Si", 0.1183, 0.8539, 0.0377], ["Si", 0.3637, 0.6169, 0.0424], ["Si", 0.683, 0.4351, 0.043], ["Si", 0.8668, 0.1369, 0.045], ["Si", 0.6153, 0.8831, 0.0378], ["Si", 0.8542, 0.5993, 0.047], ["Si", 0.9647, 0.2762, 0.0005], ["Si", 0.2625, 0.9647, 0.9949], ["Si", 0.9915, 0.7059, 0.9975], ["Si", 0.2939, 0.4126, 0.9846], ["Si", 0.4798, 0.2213, 0.9783], ["Si", 0.7121, 0.0571, 0.0021], ["Si", 0.4613, 0.7624, 0.0006], ["Si", 0.7339, 0.4288, 0.9715], ["O", 0.2163, 0.8047, 0.8211], ["O", 0.5747, 0.5787, 0.8202], ["O", 0.8829, 0.3883, 0.5303], ["O", 0.2453, 0.2878, 0.9583], ["O", 0.1303, 0.1197, 0.4294], ["O", 0.5215, 0.6803, 0.963], ["O", 0.6599, 0.2472, 0.8664], ["O", 0.9722, 0.3812, 0.8441], ["O", 0.8728, 0.4679, 0.7803], ["O", 0.7565, 0.5798, 0.5024], ["O", 0.6544, 0.3845, 0.9314], ["Si", 0.0777, 0.2967, 0.6289], ["Si", 0.6295, 0.9296, 0.7319], ["O", 0.7118, 0.6678, 0.6435], ["O", 0.9911, 0.6758, 0.6458], ["Si", 0.3168, 0.8982, 0.6176], ["O", 0.16, 0.0475, 0.7874], ["Si", 0.0882, 0.379, 0.7214], ["O", 0.8832, 0.9139, 0.8206], ["O", 0.6832, 0.1475, 0.4422], ["O", 0.8819, 0.1177, 0.8643], ["O", 0.628, 0.6128, 0.8946], ["O", 0.2069, 0.8001, 0.6307], ["O", 0.1259, 0.1935, 0.8951], ["O", 0.2033, 0.9858, 0.5138], ["Si", 0.7551, 0.1621, 0.8415], ["O", 0.0687, 0.5989, 0.822], ["Si", 0.8396, 0.9371, 0.5495], ["O", 0.6544, 0.8261, 0.6961], ["O", 0.4195, 0.8299, 0.5873], ["O", 0.6949, 0.8668, 0.7708], ["O", 0.3437, 0.6458, 0.5455], ["Si", 0.1573, 0.1756, 0.9443], ["Si", 0.6813, 0.6415, 0.8495], ["O", 0.3454, 0.2044, 0.7668], ["O", 0.3641, 0.8571, 0.4266], ["O", 0.3818, 0.9475, 0.6591], ["O", 0.0167, 0.3013, 0.7565], ["O", 0.2823, 0.5286, 0.9518], ["O", 0.7379, 0.7862, 0.4653], ["Si", 0.855, 0.3949, 0.5796], ["Si", 0.7014, 0.6869, 0.6933], ["O", 0.7609, 0.2882, 0.5957], ["O", 0.6491, 0.2098, 0.6646], ["O", 0.2044, 0.2831, 0.8247], ["O", 0.8412, 0.0095, 0.5937], ["O", 0.4854, 0.9528, 0.7359], ["O", 0.5444, 0.6093, 0.5882], ["O", 0.7655, 0.018, 0.5147], ["Si", 0.7573, 0.1674, 0.697], ["O", 0.5632, 0.7352, 0.5225], ["Si", 0.7085, 0.7214, 0.5103], ["Si", 0.4677, 0.7108, 0.5612], ["O", 0.8373, 0.6613, 0.712], ["O", 0.683, 0.7887, 0.844], ["O", 0.7055, 0.8039, 0.935], ["Si", 0.4484, 0.5021, 0.8315], ["O", 0.3999, 0.1099, 0.5414], ["O", 0.4033, 0.5208, 0.6572], ["Ge", 0.3347, 0.9447, 0.7144], ["O", 0.6997, 0.0582, 0.7234], ["O", 0.6207, 0.1734, 0.989], ["Si", 0.2552, 0.3433, 0.5149], ["Si", 0.9384, 0.5165, 0.8241], ["O", 0.7998, 0.2884, 0.723], ["O", 0.5246, 0.9898, 0.4711], ["O", 0.0354, 0.518, 0.713], ["Si", 0.9406, 0.9794, 0.8622], ["Si", 0.5658, 0.3154, 0.8985], ["O", 0.2487, 0.0101, 0.592], ["O", 0.4716, 0.3636, 0.7144], ["O", 0.0718, 0.7676, 0.7057], ["O", 0.7927, 0.3691, 0.4553], ["O", 0.0332, 0.9136, 0.4618], ["Si", 0.6516, 0.6679, 0.9402], ["Si", 0.3662, 0.3462, 0.7518], ["O", 0.9687, 0.5191, 0.4658], ["Si", 0.1956, 0.6669, 0.8423], ["O", 0.5988, 0.2144, 0.5194], ["O", 0.1787, 0.6822, 0.8922], ["Ge", 0.2388, 0.5048, 0.6479], ["O", 0.1989, 0.4848, 0.5137], ["O", 0.2146, 0.3539, 0.6203], ["Si", 0.662, 0.5659, 0.6133], ["Si", 0.8257, 0.8851, 0.9435], ["O", 0.4782, 0.4058, 0.8694], ["Si", 0.9392, 0.0523, 0.6301], ["O", 0.0869, 0.9692, 0.8604], ["O", 0.2507, 0.2941, 0.4674], ["O", 0.2172, 0.0412, 0.9527], ["O", 0.3052, 0.6682, 0.4663], ["O", 0.9143, 0.8156, 0.9751], ["O", 0.899, 0.899, 0.9008], ["Si", 0.2578, 0.1537, 0.8053], ["Si", 0.6381, 0.2886, 0.6237], ["O", 0.011, 0.9295, 0.6439], ["Si", 0.0927, 0.8858, 0.5079], ["O", 0.131, 0.6437, 0.4189], ["O", 0.2361, 0.392, 0.73], ["O", 0.0255, 0.1828, 0.9665], ["O", 0.4819, 0.2216, 0.9263], ["Si", 0.8701, 0.3221, 0.7675], ["O", 0.4186, 0.4273, 0.7888], ["O", 0.134, 0.7414, 0.5139], ["O", 0.3945, 0.3499, 0.5332], ["O", 0.9801, 0.3888, 0.6053], ["O", 0.1921, 0.223, 0.5403], ["O", 0.4393, 0.3669, 0.9888], ["Si", 0.7344, 0.9018, 0.8173], ["Ge", 0.6407, 0.0866, 0.4902], ["Si", 0.0758, 0.8006, 0.655], ["O", 0.7506, 0.577, 0.9618], ["O", 0.0368, 0.158, 0.6142], ["O", 0.9841, 0.9213, 0.5394], ["O", 0.7822, 0.7981, 0.546], ["O", 0.1277, 0.4551, 0.8985], ["O", 0.4636, 0.424, 0.4499], ["O", 0.3144, 0.0475, 0.8374], ["Si", 0.9797, 0.6477, 0.6972], ["O", 0.3647, 0.8622, 0.9787], ["Si", 0.1604, 0.5743, 0.9272], ["O", 0.7783, 0.0181, 0.9581], ["Si", 0.5147, 0.4768, 0.6856], ["O", 0.0586, 0.6229, 0.9603], ["O", 0.6804, 0.0372, 0.8287], ["Si", 0.2538, 0.0844, 0.5483], ["Si", 0.847, 0.4666, 0.4892], ["Si", 0.4778, 0.2351, 0.5478], ["O", 0.6161, 0.6196, 0.4249], ["O", 0.0624, 0.3042, 0.6788], ["Si", 0.1959, 0.9532, 0.8274], ["O", 0.801, 0.2339, 0.7998], ["O", 0.8654, 0.1124, 0.6682], ["O", 0.7737, 0.5187, 0.5855], ["O", 0.8235, 0.5922, 0.8441], ["Ge", 0.1085, 0.3275, 0.8671], ["O", 0.8696, 0.3632, 0.9726], ["O", 0.3227, 0.5866, 0.8357], ["O", 0.5216, 0.2582, 0.5955], ["O", 0.6168, 0.437, 0.6427], ["Si", 0.241, 0.6319, 0.5097], ["O", 0.5988, 0.5818, 0.7071]]}, "structure_after_r2scan": {"lattice_angstrom": [[10.88, 0.0, 0.0], [0.0, 10.88, 0.0], [0.0, 0.0, 32.204]], "sites_fractional": [["Si", 0.0431, 0.9969, 0.4223], ["Si", 0.2213, 0.2282, 0.4239], ["Si", 0.0231, 0.5426, 0.422], ["Si", 0.2682, 0.7232, 0.4249], ["Si", 0.4614, 0.9567, 0.4265], ["Si", 0.7515, 0.2597, 0.4227], ["Si", 0.5153, 0.5053, 0.4223], ["Si", 0.7114, 0.7272, 0.4206], ["Si", 0.1194, 0.378, 0.3835], ["Si", 0.375, 0.1226, 0.3857], ["Si", 0.1396, 0.8648, 0.3757], ["Si", 0.3797, 0.6155, 0.3752], ["Si", 0.6264, 0.3721, 0.3767], ["Si", 0.8854, 0.1215, 0.3843], ["Si", 0.6149, 0.8769, 0.381], ["Si", 0.8702, 0.632, 0.381], ["Si", 0.0002, 0.2499, 0.3394], ["Si", 0.2557, 0.0035, 0.3381], ["Si", 0.9985, 0.7507, 0.3376], ["Si", 0.2459, 0.4938, 0.3379], ["Si", 0.4965, 0.2448, 0.3391], ["Si", 0.7506, 0.0022, 0.3407], ["Si", 0.4999, 0.7499, 0.3369], ["Si", 0.7523, 0.5014, 0.3377], ["Si", 0.125, 0.125, 0.2956], ["Si", 0.375, 0.375, 0.2956], ["Si", 0.125, 0.625, 0.2956], ["Si", 0.375, 0.875, 0.2956], ["Si", 0.625, 0.125, 0.2956], ["Si", 0.875, 0.375, 0.2956], ["Si", 0.625, 0.625, 0.2956], ["Si", 0.875, 0.875, 0.2956], ["Si", 0.0, 0.0, 0.2534], ["Si", 0.25, 0.25, 0.2534], ["Si", 0.0, 0.5, 0.2534], ["Si", 0.25, 0.75, 0.2534], ["Si", 0.5, 0.0, 0.2534], ["Si", 0.75, 0.25, 0.2534], ["Si", 0.5, 0.5, 0.2534], ["Si", 0.75, 0.75, 0.2534], ["Si", 0.125, 0.375, 0.2111], ["Si", 0.375, 0.125, 0.2111], ["Si", 0.125, 0.875, 0.2111], ["Si", 0.375, 0.625, 0.2111], ["Si", 0.625, 0.375, 0.2111], ["Si", 0.875, 0.125, 0.2111], ["Si", 0.625, 0.875, 0.2111], ["Si", 0.875, 0.625, 0.2111], ["Si", 0.0, 0.25, 0.1689], ["Si", 0.25, 0.0, 0.1689], ["Si", 0.0, 0.75, 0.1689], ["Si", 0.25, 0.5, 0.1689], ["Si", 0.5, 0.25, 0.1689], ["Si", 0.75, 0.0, 0.1689], ["Si", 0.5, 0.75, 0.1689], ["Si", 0.75, 0.5, 0.1689], ["Si", 0.125, 0.125, 0.1267], ["Si", 0.375, 0.375, 0.1267], ["Si", 0.125, 0.625, 0.1267], ["Si", 0.375, 0.875, 0.1267], ["Si", 0.625, 0.125, 0.1267], ["Si", 0.875, 0.375, 0.1267], ["Si", 0.625, 0.625, 0.1267], ["Si", 0.875, 0.875, 0.1267], ["Si", 0.0006, 0.9942, 0.0826], ["Si", 0.2465, 0.2469, 0.0821], ["Si", 0.0046, 0.4979, 0.0861], ["Si", 0.2502, 0.7444, 0.0848], ["Si", 0.4955, 0.002, 0.0841], ["Si", 0.7454, 0.261, 0.0863], ["Si", 0.504, 0.5056, 0.0832], ["Si", 0.7454, 0.7549, 0.084], ["Si", 0.1209, 0.3749, 0.0398], ["Si", 0.3615, 0.1095, 0.0386], ["Si", 0.1136, 0.8481, 0.0395], ["Si", 0.3582, 0.6058, 0.0425], ["Si", 0.6807, 0.434, 0.0457], ["Si", 0.8628, 0.1286, 0.0475], ["Si", 0.6128, 0.8772, 0.0401], ["Si", 0.8498, 0.5959, 0.0489], ["Si", 0.9604, 0.2673, 0.0043], ["Si", 0.259, 0.9584, 0.9988], ["Si", 0.9819, 0.7033, 0.0007], ["Si", 0.2866, 0.4137, 0.9917], ["Si", 0.4716, 0.2184, 0.9847], ["Si", 0.7048, 0.052, 0.0064], ["Si", 0.4596, 0.7559, 0.0049], ["Si", 0.7308, 0.4229, 0.9752], ["O", 0.2071, 0.7914, 0.8242], ["O", 0.563, 0.5653, 0.8235], ["O", 0.8812, 0.3792, 0.5325], ["O", 0.2426, 0.2815, 0.9651], ["O", 0.1278, 0.1142, 0.4358], ["O", 0.52, 0.6743, 0.9671], ["O", 0.6536, 0.2342, 0.8707], ["O", 0.9615, 0.3708, 0.8475], ["O", 0.8628, 0.4563, 0.7825], ["O", 0.7559, 0.5699, 0.5061], ["O", 0.6513, 0.3745, 0.9354], ["Si", 0.0704, 0.2835, 0.6302], ["Si", 0.625, 0.9174, 0.7326], ["O", 0.7012, 0.6558, 0.6434], ["O", 0.9936, 0.6646, 0.6449], ["Si", 0.3169, 0.8917, 0.617], ["O", 0.1489, 0.0335, 0.7888], ["Si", 0.0835, 0.3672, 0.7217], ["O", 0.8727, 0.8983, 0.825], ["O", 0.681, 0.1444, 0.4444], ["O", 0.8748, 0.108, 0.8661], ["O", 0.6194, 0.6029, 0.8974], ["O", 0.2086, 0.7974, 0.6346], ["O", 0.1239, 0.1872, 0.8997], ["O", 0.1977, 0.9721, 0.5166], ["Si", 0.7472, 0.1523, 0.8436], ["O", 0.0581, 0.5863, 0.8253], ["Si", 0.8342, 0.9252, 0.5501], ["O", 0.6519, 0.8108, 0.6985], ["O", 0.4166, 0.8198, 0.5873], ["O", 0.6854, 0.8574, 0.7731], ["O", 0.3358, 0.6349, 0.548], ["Si", 0.1564, 0.1713, 0.9488], ["Si", 0.6704, 0.6296, 0.8518], ["O", 0.3372, 0.1918, 0.7693], ["O", 0.3527, 0.8552, 0.4333], ["O", 0.3922, 0.9398, 0.6571], ["O", 0.0088, 0.2943, 0.7578], ["O", 0.2703, 0.5206, 0.9553], ["O", 0.7407, 0.7801, 0.4679], ["Si", 0.8493, 0.3827, 0.581], ["Si", 0.6944, 0.6712, 0.6931], ["O", 0.7562, 0.2762, 0.5986], ["O", 0.6405, 0.2001, 0.6667], ["O", 0.192, 0.2677, 0.8274], ["O", 0.8347, 0.995, 0.5953], ["O", 0.4803, 0.9423, 0.7362], ["O", 0.5311, 0.5969, 0.5901], ["O", 0.7602, 0.0104, 0.5171], ["Si", 0.751, 0.1553, 0.6976], ["O", 0.5604, 0.7218, 0.5237], ["Si", 0.7065, 0.7113, 0.5112], ["Si", 0.4622, 0.7, 0.5608], ["O", 0.8321, 0.6422, 0.7102], ["O", 0.671, 0.7769, 0.846], ["O", 0.7013, 0.7959, 0.9364], ["Si", 0.4384, 0.4866, 0.8348], ["O", 0.3956, 0.0985, 0.5426], ["O", 0.3819, 0.5061, 0.6609], ["Ge", 0.336, 0.9543, 0.7101], ["O", 0.6964, 0.0454, 0.7248], ["O", 0.612, 0.1703, 0.9973], ["Si", 0.2541, 0.3336, 0.5156], ["Si", 0.9277, 0.5042, 0.8263], ["O", 0.7917, 0.2748, 0.7248], ["O", 0.5188, 0.9837, 0.4738], ["O", 0.0332, 0.5061, 0.7116], ["Si", 0.9331, 0.9693, 0.8649], ["Si", 0.561, 0.3052, 0.9029], ["O", 0.2457, 0.0046, 0.5937], ["O", 0.4642, 0.3544, 0.7175], ["O", 0.0639, 0.7553, 0.7062], ["O", 0.7903, 0.3599, 0.4584], ["O", 0.0265, 0.908, 0.4636], ["Si", 0.6465, 0.6607, 0.9424], ["Si", 0.3575, 0.3341, 0.7541], ["O", 0.9687, 0.5124, 0.469], ["Si", 0.1857, 0.6531, 0.8451], ["O", 0.5975, 0.2037, 0.5226], ["O", 0.1683, 0.6688, 0.8949], ["Ge", 0.2511, 0.4988, 0.6235], ["O", 0.195, 0.4739, 0.5168], ["O", 0.2084, 0.3348, 0.6214], ["Si", 0.6511, 0.5529, 0.6134], ["Si", 0.8164, 0.8817, 0.9468], ["O", 0.4713, 0.3936, 0.8735], ["Si", 0.9323, 0.0404, 0.6305], ["O", 0.0791, 0.959, 0.8622], ["O", 0.2576, 0.2856, 0.4687], ["O", 0.215, 0.0357, 0.9571], ["O", 0.3099, 0.6584, 0.4696], ["O", 0.9007, 0.8152, 0.9808], ["O", 0.8971, 0.897, 0.9059], ["Si", 0.2464, 0.1408, 0.8065], ["Si", 0.6307, 0.2758, 0.6248], ["O", 0.0054, 0.92, 0.6464], ["Si", 0.0864, 0.8743, 0.5085], ["O", 0.1277, 0.648, 0.4269], ["O", 0.2273, 0.3805, 0.7346], ["O", 0.0238, 0.1741, 0.9711], ["O", 0.4776, 0.2163, 0.9326], ["Si", 0.8621, 0.3111, 0.7685], ["O", 0.4084, 0.41, 0.7928], ["O", 0.1302, 0.7307, 0.5158], ["O", 0.3888, 0.3404, 0.5379], ["O", 0.9713, 0.3788, 0.6091], ["O", 0.1882, 0.2135, 0.5411], ["O", 0.4325, 0.3627, 0.9964], ["Si", 0.7243, 0.8902, 0.8196], ["Ge", 0.6374, 0.0793, 0.4909], ["Si", 0.0732, 0.7921, 0.6557], ["O", 0.7463, 0.5706, 0.9642], ["O", 0.0295, 0.1459, 0.6151], ["O", 0.9791, 0.9064, 0.5415], ["O", 0.7736, 0.7877, 0.5489], ["O", 0.1095, 0.4417, 0.9043], ["O", 0.464, 0.4315, 0.4593], ["O", 0.3038, 0.035, 0.8388], ["Si", 0.9758, 0.6342, 0.6955], ["O", 0.3638, 0.8579, 0.9841], ["Si", 0.1484, 0.5638, 0.9307], ["O", 0.7642, 0.0134, 0.9613], ["Si", 0.5004, 0.4649, 0.6862], ["O", 0.0486, 0.6195, 0.9637], ["O", 0.673, 0.026, 0.8318], ["Si", 0.2491, 0.0749, 0.5485], ["Si", 0.8461, 0.4585, 0.4908], ["Si", 0.4735, 0.2233, 0.5489], ["O", 0.6145, 0.6169, 0.4308], ["O", 0.0598, 0.2871, 0.6804], ["Si", 0.1864, 0.9404, 0.8286], ["O", 0.793, 0.2256, 0.8021], ["O", 0.8597, 0.1016, 0.6691], ["O", 0.7655, 0.5043, 0.588], ["O", 0.8125, 0.5792, 0.8468], ["Ge", 0.0987, 0.317, 0.8702], ["O", 0.8662, 0.3572, 0.9773], ["O", 0.3124, 0.5708, 0.8398], ["O", 0.5139, 0.2424, 0.5976], ["O", 0.603, 0.425, 0.6435], ["Si", 0.2366, 0.6211, 0.5107], ["O", 0.5882, 0.5695, 0.7072]]}, "definitions": "The barrier for holes is the channel's valence edge less the insulator's, and that for electrons is the insulator's conduction edge less the channel's. By our own rule, the glass's valence edge passes over one filled level for every 20 anions, which in oxides usually puts it 0.2 to 0.7 eV under the highest, and with nitrogen can put it further. Its conduction edge passes over up to as many empty levels that are spread over fewer than ten atoms.", "notes_on_the_results": {"why_null": "Most of this design's stacks have no gap, so charge can cross their interfaces and pin the line-up. The mean barriers are left null, as are those of each stack with no gap."}, "run_times": ["r²SCAN and HSE06 on the channel's crystal in our DFT code (8 atoms): 26 s on 16 vCPUs (Intel Xeon).", "melt, quench and vibrations of the glass with PET-MAD, 6 runs (117 atoms): 914 to 1,904 s each on 4 vCPUs (AMD EPYC, Intel Xeon).", "r²SCAN relaxation of the glass in our DFT code, 6 runs (117 atoms): 102 to 720 s each on 16 vCPUs (AMD EPYC, Intel Xeon).", "levels of the glass in our DFT code, once with HSE06 and twice with dielectric-dependent PBE0, 6 runs (117 atoms): 226 to 558 s each on 16 vCPUs (AMD EPYC, Intel Xeon).", "melt and quench of the insulator on the channel with PET-MAD, 10 runs (230 atoms): 551 to 1,317 s each on 16 vCPUs (AMD EPYC, Intel Xeon).", "r²SCAN relaxation of the stack in our DFT code, 10 runs (230 atoms): 90 to 195 s each on 16 vCPUs (AMD EPYC, Intel Xeon)."]}